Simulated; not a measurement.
{"step": "CH3CH2C(O)CHCHCHCH* + O* → CH3CH2C(O)CCHCHCH* + OH*", "face": "Co(0001)", "about": "Part of a network of reactions for the thermal atomic layer deposition of Co on itself. The slab was cut from the crystal at rev-vdW-DF2's lattice (a = 2.478, c = 4.003 Å), and is 6.0 Å thick, with its lowest 50% of atoms held. It's a magnet in rev-vdW-DF2, with up to 1.7 μB on an atom, and the learned potentials that proposed its structures take no spin. In rev-vdW-DF2's tests of this slab with Cl, CO and an adatom, a finer k-mesh than the energies' moved an energy of adsorption by up to 0.02 eV (1.2%), a wider cell (where the site was the same) by 0.01 eV (0.7%), and more held layers by 0.02 eV (0.9%), where the percentages are of those energies' mean size. r²SCAN+rVV10 makes the clean slab a stronger magnet than rev-vdW-DF2 does (1.80 μB an atom against 1.67), and can stand apart on it: counted from CH₄ and H₂, it puts a C atom 0.67 eV higher, against at most 0.13 on the pure metals without spin.", "method": "Plane-wave PAW DFT in our DFT code. rev-vdW-DF2 made the structures and vibrations, from starts that learned potentials proposed, and r²SCAN+rVV10, optB88-vdW and RPBE are single points on those structures. optB88-vdW is close kin to rev-vdW-DF2, so their agreement shows little, and RPBE has no dispersion, so it binds large fragments too weakly. A star marks what is adsorbed. Each fragment is alone in its cell on a clean face, where a film that grows is crowded and rough. Energies are electronic, with no zero-point energy unless they say so. The slab is Co64, with its lowest 32 atoms held, in a cell of 0.85 nm² by 25 Å, with a dipole correction. Its k-mesh is 2×2 shifted for structures and 3×3 shifted for energies, which are extrapolated from a Gaussian smearing of 0.2 eV. Each energy had a search for lower electronic states. rev-vdW-DF2's also tested for a magnet, and the other methods have spin only where it found one. Wavenumbers are with the slab held still, so by the reduced mass the stretch of a bond to one of its atoms is too low, by up to about half where that atom is much the lighter. Reactants and products are each at their lowest found, and apart, from runs that aren't among those timed here. Atoms count as bonded within 1.22 times the sum of their covalent radii plus 0.1 Å, and hollows of different stacking aren't told apart.", "search": "The learned potential PET-MAD began 18 scans and 40 guesses with the bonds half made, and refined the lowest, which it also tried at 24 other places. Another learned potential climbed from 32 copies of the lowest tops. DFT tried 4 of the lowest paths, and a lower one may exist. Moves between sites and conformers are taken to be faster than the step. One calculator jumped between all these structures, which is the likely cause of any warning on its trajectory's energy.", "known_errors": ["Against 15 barriers of small molecules on Ru, Rh, Ir and NiAl, derived from measurements (three are those of functionals that match molecular beams, one of them RPBE), the mean absolute error was 0.41 eV (46% of the mean size) in rev-vdW-DF2, 0.50 (55%) in r²SCAN+rVV10, 0.35 (39%) in optB88-vdW and 0.16 (18%) in RPBE. On average rev-vdW-DF2 put the 7 from the gas 0.56 eV (77%) too low, the 5 splittings on the surface 0.29 eV (31%) too low and the 3 recombinations 0.28 eV (22%) too high. In rev-vdW-DF2, 29 differences between them of over 0.2 eV (0.87 on average) were 58% off, and 86% had the right sign. So rev-vdW-DF2 missed our pass mark (0.2 eV and 25%, with differences under 50% off and 85% right in sign). RPBE met it. Trends between faces are barely tested. No measured case had a halogen, a precursor or a large ligand, or was on Mo or a silicide.", "A random 162 steps were searched again on PET-MAD alone, about three times as hard and from another seed. In rev-vdW-DF2 its top was over 0.1 eV lower (about 14% of a typical barrier) in 24, and that much higher in 11. Only 10 of the lower ones were converged saddles that lead to the products, and those were at most 0.5 eV lower.", "As a test of the program alone, VASP made r²SCAN+rVV10 single points on the same structures for 1099 steps of smaller fragments without spin. Its barriers differed from our DFT code's by a mean 0.004 eV (0.6% of their mean size), and by at most 0.03."], "outcome": "The top is a saddle that was converged on DFT's forces, with a negative curvature along its mode. DFT relaxations from its two sides gave the structures before and after it. Those could stop at 0.05 eV/Å, so either may be a shelf and no true minimum.", "top_above_the_reactants_eV": {"rev-vdW-DF2": 1.43, "r²SCAN+rVV10": 1.46, "optB88-vdW": 1.48, "RPBE": 1.3, "range": "0.18 eV, 13% of their mean size (0.05 eV without RPBE)"}, "reaction_energy_eV": {"rev-vdW-DF2": 0.15, "r²SCAN+rVV10": -0.06, "optB88-vdW": 0.21, "RPBE": 0.21, "range": "0.27 eV, 171% of their mean size (0.27 eV without RPBE)", "signs": "differ"}, "rates": {"about": "By transition-state theory, at kT/h over the highest in free energy of the top and the two sides, with no tunnelling, diffusion or count of equivalent paths. Where two fragments meet, a constant is per site, and is to be multiplied by both coverages. The adsorbate's atoms vibrate harmonically on a rigid slab, with imaginary modes and those under 50 cm⁻¹ raised to that, which understates the entropy of what is loosely bound.", "°C": [200, 300, 400], "forward": {"rev-vdW-DF2_zero_point_change_to_the_top_eV": -0.14, "rev-vdW-DF2_prefactor_over_the_top_at_300_°C_per_s": "1.5e+13", "log10_rate_constant_per_s": {"rev-vdW-DF2": [-0.6, 1.8, 3.6], "r²SCAN+rVV10": [-1.0, 1.5, 3.3], "optB88-vdW": [-1.1, 1.4, 3.2], "RPBE": [0.7, 2.9, 4.5], "range": [1.8, 1.5, 1.3], "range_without_RPBE": [0.5, 0.4, 0.4]}}, "backward": {"rev-vdW-DF2_zero_point_change_to_the_top_eV": -0.1, "rev-vdW-DF2_prefactor_over_the_top_at_300_°C_per_s": "1.0e+13", "log10_rate_constant_per_s": {"rev-vdW-DF2": [0.5, 2.7, 4.2], "r²SCAN+rVV10": [-2.1, 0.5, 2.4], "optB88-vdW": [0.6, 2.8, 4.3], "RPBE": [2.4, 4.2, 5.6], "range": [4.5, 3.7, 3.2], "range_without_RPBE": [2.7, 2.3, 1.9]}}}, "in_rev-vdW-DF2": {"apart": {"CH3CH2C(O)CHCHCHCH*": "C to 3 Co; C to 1 Co (×4); O to 2 Co", "O*": "O to 3 Co", "CH3CH2C(O)CCHCHCH*": "C to 3 Co (×2); C to 1 Co (×3); O to 2 Co", "OH*": "O to 3 Co"}, "along_the_path": {"before": {"eV_against_the_top_on_the_structures_mesh": -0.62, "parting_C7–H8_Å": 1.11, "forming_H8–O18_Å": 2.19, "bonded": "C to 3 Co; C to 1 Co (×3); C to 2 Co; O to 1 Co; O to 3 Co"}, "top": {"eV_against_the_top_on_the_structures_mesh": 0.0, "parting_C7–H8_Å": 1.44, "forming_H8–O18_Å": 1.26, "bonded": "C to 3 Co; C to 1 Co (×2); C to 2 Co; H to 1 Co; O to 1 Co; O to 3 Co"}, "after": {"eV_against_the_top_on_the_structures_mesh": -0.97, "parting_C7–H8_Å": 4.56, "forming_H8–O18_Å": 0.97, "bonded": "C to 3 Co (×2); C to 1 Co (×3); O to 2 Co; O to 3 Co"}}, "at_the_top": {"bonds_to_the_slab_Å": {"C1–Co(s)": [1.94, 1.98, 2.03], "C3–Co(s)": [2.17], "C5–Co(s)": [2.05], "C7–Co(s)": [2.02, 2.14], "H8–Co(s)": [1.82], "O10–Co(s)": [1.97], "O18–Co(s)": [1.89, 1.91, 2.16]}, "own_bonds_Å": {"C1–C3": 1.46, "C3–C5": 1.45, "C5–C7": 1.47, "C7–C9": 1.44, "C9–O10": 1.28, "C9–C11": 1.51, "C11–C14": 1.53}, "bader_charge_e": -1.85, "bader_charges_e": {"C1": -0.47, "C3": -0.11, "C5": -0.12, "C7": -0.4, "C9": 0.74, "O10": -1.12, "C11": 0.04, "C14": 0.03, "O18": -1.0}, "work_function_eV": {"clean": 5.21, "with_it": 4.19}, "d_band_centre_of_the_bonded_atoms_when_clean_eV": -1.39, "moment_of_the_cell_μB": {"clean": 106.89, "with_it": 104.83}, "largest_move_of_a_slab_atom_Å": 0.17, "wavenumbers_cm-1": "1440i 60 86 115 123 147 189 225 243 269 300 314 324 342 395 413 487 496 523 535 625 668 718 764 775 791 845 926 974 1011 1038 1047 1056 1100 1139 1223 1246 1292 1303 1322 1335 1361 1383 1414 1439 1452 2760 2917 2944 2993 2999 3008 3010 3033", "structure_Å": "C1 0.00 0.00 1.39; H2 -0.15 0.91 2.02; C3 -0.44 -1.27 1.96; H4 -1.32 -1.33 2.61; C5 0.55 -2.33 2.04; H6 0.34 -3.20 2.68; C7 1.93 -1.93 1.73; H8 2.97 -2.92 1.75; C9 2.65 -0.90 2.44; O10 3.78 -0.47 2.01; C11 2.20 -0.37 3.78; H12 2.79 -0.93 4.53; H13 1.15 -0.63 3.95; C14 2.44 1.13 3.94; H15 3.51 1.37 3.81; H16 1.88 1.70 3.18; H17 2.12 1.47 4.93; O18 3.96 -3.61 1.38; Co(s) 1.42 -0.59 0.15; Co(s) 0.09 1.50 0.02; Co(s) -1.19 -0.66 0.02; Co(s) 0.04 -2.80 0.11; Co(s) 2.55 -2.75 -0.01; Co(s) 3.89 -0.57 0.04; Co(s) 3.80 -4.97 0.07; Co(s) 5.10 -2.80 0.07"}}, "doubts": ["Some of these results are doubtful; see the notes after them."], "notes_on_the_results": {"doubts": ["The top changes the cell's moment by -2.1 μB in rev-vdW-DF2, but by +0.1 in r²SCAN+rVV10, so their magnetic states may differ."]}, "run_times": ["a search for a fragment's poses with the learned potential PET-MAD (81 atoms): 900 s on 16 vCPUs (AMD EPYC).", "a search for a step's saddles with the learned potential PET-MAD (82 atoms): 1,673 s on 16 vCPUs (Intel Xeon).", "rev-vdW-DF2 search for a saddle and its ends in our DFT code, with the learned potential PET-MAD choosing the steps, 2 runs (82 atoms): 1,080 to 2,165 s each on 16 vCPUs (AMD EPYC, Intel Xeon).", "rev-vdW-DF2 relaxation of a slab in our DFT code (64 atoms): 82 s on 16 vCPUs (Intel Xeon).", "rev-vdW-DF2 single point on a slab in our DFT code, with a search for lower electronic states, 3 runs (64 to 82 atoms): 125 to 784 s each on 16 vCPUs (AMD EPYC, Intel Xeon).", "r²SCAN+rVV10 single point on a slab in our DFT code, with a search for lower electronic states, 2 runs (64 to 82 atoms): 301 to 1,189 s each on 16 vCPUs (AMD EPYC, Intel Xeon).", "optB88-vdW single point on a slab in our DFT code, with a search for lower electronic states, 2 runs (64 to 82 atoms): 136 to 320 s each on 16 vCPUs (AMD EPYC).", "RPBE single point on a slab in our DFT code, with a search for lower electronic states, 2 runs (64 to 82 atoms): 103 to 300 s each on 16 vCPUs (AMD EPYC, Intel Xeon).", "searches for saddles and their ends with a learned potential, and not DFT (82 atoms): 16 s on one shared H100.", "rev-vdW-DF2 force constants of an adsorbate by finite differences in our DFT code, 3 runs (82 atoms): 1,108 to 2,123 s each on 16 vCPUs (AMD EPYC, Intel Xeon)."]}